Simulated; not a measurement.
{"fragment": "RuF5", "formula": "RuF5", "covered_by": "Al*, 14 in the cell, or 13.8 a nm²", "face": "Ru(0001)", "about": "Part of a network of reactions for the thermal atomic layer deposition of Ru on itself. The slab was cut from the crystal at rev-vdW-DF2's lattice (a = 2.711, c = 4.276 Å), and is 6.4 Å thick, with its lowest 50% of atoms held. In rev-vdW-DF2's tests of this slab with Cl, CO and an adatom, a finer k-mesh than the energies' moved an energy of adsorption by up to 0.01 eV (0.5%), a wider cell (where the site was the same) by 0.01 eV (0.6%), and more held layers by 0.07 eV (3.3%), where the percentages are of those energies' mean size.", "method": "Plane-wave PAW DFT in our DFT code. rev-vdW-DF2 made the structures and vibrations, from starts that learned potentials proposed, and r²SCAN+rVV10, optB88-vdW and RPBE are single points on those structures. optB88-vdW is close kin to rev-vdW-DF2, so their agreement shows little. RPBE has no dispersion, so it binds large fragments too weakly, to the slab and to each other. A star marks what is adsorbed. Energies are electronic, with no zero-point energy unless they say so. PET-MAD ran with D3 dispersion. The slab is Ru64, with its lowest 32 atoms held, in a cell of 1.02 nm² by 25 Å, with a dipole correction. Its k-mesh is 2×2 shifted for structures and 3×3 shifted for energies, which are extrapolated from a Gaussian smearing of 0.2 eV. Each energy had a search for lower electronic states. rev-vdW-DF2's also tested for a magnet, and the other methods have spin only where it found one. In a bond or a structure the slab's atoms are marked (s) and the layer's (l), and z is from the slab's highest atom under the layer alone. Atoms count as bonded within 1.22 times the sum of their covalent radii plus 0.1 Å, and hollows of different stacking aren't told apart. Wavenumbers are with the slab held still, so by the reduced mass the stretch of a bond to one of its atoms is too low, by up to about half where that atom is much the lighter. The layer is held still too, so the stretch of a heavy atom's bond to one of its light atoms can be several times too low. The layer serves as the surface. Its atoms stay near their places in the lowest arrangement found in which all touch the slab, and none of the slab's moves by over about 1.8 Å. Each energy is taken against that layer alone. Whatever the equation names is added to the whole layer. Whether such a layer would form, or last at a process's temperature, isn't tested here.", "the_layer_alone_in_rev-vdW-DF2": {"copies_by_their_bonds": {"Al to 3 Ru": 14}, "contacts_of_bonding_length_between_copies": {"Al–Al": 36}}, "known_errors": ["Against 9 binding energies of H, O and small molecules on Ru, Rh and Ir, derived from measurements, the mean absolute error was 0.33 eV (29% of the mean size) in rev-vdW-DF2, 0.49 (43%) in r²SCAN+rVV10, 0.33 (29%) in optB88-vdW and 0.29 (25%) in RPBE. In rev-vdW-DF2, all of them were too strong. RPBE's error is mostly that of NH₃ and two alkanes, which it binds too weakly or not at all. In rev-vdW-DF2, 7 differences between them of over 0.2 eV (0.61 on average) were 25% off, and 100% had the right sign. So rev-vdW-DF2 missed our pass mark (0.2 eV and 25%, with differences under 50% off and 85% right in sign). Trends between faces are barely tested. No measured case had a halogen, a precursor or a large ligand, or was on Mo or a compound.", "In all 26 whole reactions that were checked against tabulated enthalpies (of metal halides, carbonyls and RuO₄), all four methods put the way from the gaseous precursor to the film too far uphill, by a mean 1.6 to 1.9 eV a molecule (47% to 57% of the mean size). Their spread doesn't show this error, and how it's shared among the steps is unknown.", "That check is of clean faces. Among spectators only two values were checked, water's binding among O on Ru and CO's barrier to burning among O on Rh (with 0.44 of a layer, against the measured 0.5), and the mean absolute error was 0.18 eV (20% of the mean size) in rev-vdW-DF2, 0.33 (37%) in r²SCAN+rVV10, 0.18 (21%) in optB88-vdW and 0.27 (30%) in RPBE. These are too few for a pass.", "A lower arrangement may exist. A fragment that is no step's reactant has seldom had such a start.", "Of 161 random states and tops on covered faces, a search twice as long from another seed found one lower by over 0.1 eV for 29 (18%), by 1.12 eV at most, and only a higher one for 25. It found one for 1 of the 2 that had none.", "In 14 random cases with no spin in the narrower cells, VASP's r²SCAN+rVV10 gave the saddles' heights over their two ends within 0.008 eV of this program's on average (1.0% of their mean size), and 0.04 eV at worst."], "search": "The learned potential PET-MAD relaxed 112 starts, and then 96 changes to the lowest. The starts brought the free molecule down onto the layer, and as that could bond its centre to the surface, 72 more were docked. Another learned potential relaxed the lowest again, with more starts. DFT relaxed 6 of the proposed structures.", "reaction": "RuF5(g) → RuF5*", "its_energy_eV": {"covered": {"rev-vdW-DF2": -6.79, "r²SCAN+rVV10": -7.3, "optB88-vdW": -7.01, "RPBE": -5.32, "range": "1.98 eV, 30% of their mean size (0.51 eV without RPBE)", "signs": "agree"}, "clean": {"rev-vdW-DF2": -4.43, "r²SCAN+rVV10": -4.91, "optB88-vdW": -4.51, "RPBE": -2.82}}, "rise_from_the_clean_face_eV": {"rev-vdW-DF2": -2.36, "r²SCAN+rVV10": -2.39, "optB88-vdW": -2.49, "RPBE": -2.5, "range": "0.14 eV, 6% of their mean size (0.13 eV without RPBE)", "signs": "agree"}, "in_rev-vdW-DF2": {"bonded": "Ru to 3 Al; F to 2 Al; F to 1 Al (×3)", "bonded_on_the_clean_face": "Ru to 3 Ru; F to 1 Ru (×4)", "bonds_to_the_slab_Å": {"Ru1–Al(l)": [2.6, 2.66, 2.68], "F3–Al(l)": [1.98, 2.0], "F4–Al(l)": [1.8], "F5–Al(l)": [1.76], "F6–Al(l)": [1.79]}, "own_bonds_Å": {"Ru1–F2": 1.9, "Ru1–F3": 2.17, "Ru1–F4": 2.1, "Ru1–F5": 2.11, "Ru1–F6": 2.11}, "bader_charge_e": -3.21, "bader_charges_e": {"Ru1": 0.67, "F2": -0.55, "F3": -0.91, "F4": -0.81, "F5": -0.81, "F6": -0.8}, "work_function_eV": {"the_layer_alone": 4.55, "with_it": 5.67}, "structure_Å": "Ru1 0.00 0.00 3.60; F2 0.12 -0.08 5.49; F3 2.08 0.60 3.42; F4 -0.75 1.94 3.88; F5 0.70 -1.99 3.69; F6 -1.99 -0.68 3.81; Al(l) -2.04 -0.43 2.04; Al(l) -0.86 2.04 2.09; Al(l) 0.58 -1.99 1.93; Al(l) 1.86 2.05 2.06; Al(l) 3.05 -0.38 2.01"}, "doubts": ["Some of these results are doubtful; see the notes after them."], "notes_on_the_results": {"doubts": ["In rev-vdW-DF2 2 of 6 starts of RuF5* didn't stay as they were. The lowest of those became RuF* + 4 F*, 4.64 eV below the given state, which may be short-lived.", "On PET-MAD 94 of 112 starts of RuF5* broke up, so it may split as it lands. Its state is only the lowest that stayed whole."]}, "run_times": ["a search for a fragment's layers with the learned potential PET-MAD (84 atoms): 786 s on 16 vCPUs (AMD EPYC).", "anneals by molecular dynamics, and relaxations with a learned potential, and not DFT (78 atoms): 122 s on one shared H100.", "relaxations with a learned potential, and not DFT, 2 runs (78 to 84 atoms): 1 to 14 s each on one shared H100.", "rev-vdW-DF2 relaxation of a slab in our DFT code, 9 runs (78 to 84 atoms): 26 to 1,479 s each on 16 vCPUs (AMD EPYC, Intel Xeon).", "rev-vdW-DF2 single point on a slab in our DFT code, with a search for lower electronic states, 4 runs (78 to 84 atoms): 35 to 893 s each on 16 vCPUs (AMD EPYC, Intel Xeon).", "a search for a fragment's poses with the learned potential PET-MAD (84 atoms): 1,967 s on 16 vCPUs (Intel Xeon).", "r²SCAN+rVV10 single point on a slab in our DFT code, with a search for lower electronic states, 2 runs (78 to 84 atoms): 201 to 251 s each on 16 vCPUs (AMD EPYC, Intel Xeon).", "optB88-vdW single point on a slab in our DFT code, with a search for lower electronic states, 2 runs (78 to 84 atoms): 53 to 203 s each on 16 vCPUs (AMD EPYC, Intel Xeon).", "RPBE single point on a slab in our DFT code, with a search for lower electronic states, 2 runs (78 to 84 atoms): 36 to 59 s each on 16 vCPUs (AMD EPYC, Intel Xeon).", "rev-vdW-DF2 force constants of an adsorbate by finite differences in our DFT code (84 atoms): 496 s on 16 vCPUs (AMD EPYC)."]}